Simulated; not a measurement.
{"formula": "La4IrNSe2", "space_group": "P2/m", "property": "orbital make-up of the electronic states", "method": {"name": "r²SCAN+rVV10, with Löwdin's projections of the states", "program": "our DFT code", "known_error": "In our tests on 61 crystals, our DFT code and VASP agreed within 0.05 eV on a centre and 1 point on a share nine times in ten, but another choice of orbitals often changes a share by 10 to 60% of itself, and typically moves a centre by 0.1 eV, or by 0.3 for an early metal's d and 0.7 for a metal's p."}, "notes": ["Our DFT code projects the states on free atoms' orbitals, made orthogonal by Löwdin's method, and our own script averages over energy, so counts and shares are approximate.", "A shell's centre is the mean energy of the middle 80% of its filled states, over all its element's atoms, and its marks are the means around their 10% and 90% points. Its count includes its share of the bonds, so a formally empty shell has one too.", "What a shell has below the lowest energy that is counted, as in the 2s bands of N, O and F, is left out, so its count can be short.", "Energies are from the Fermi level, and states are counted down to −12 eV. A shell may have gaps between its marks, so its centre is a mean and needn't be a level. Weight in a distant band can pull a mark far out, and the centre too.", "Densities of states are of both spins, and are converged to about 5%, except beside narrow peaks and in dips. Those at the Fermi level are averaged over about 0.1 eV, so beside a steep edge they take in its tail.", "The rest of the states lies in shells that aren't named, such as most elements' outer s, or in no orbital, as between the atoms. Most metals' empty p shells aren't projected on, so their neighbours' counts and shares take in part of that weight.", "The d shell of La is wide enough to take in part of the neighbours' states, so its weight in the filled states and at the Fermi level can be too high.", "The f shell of La is empty in the free atom, so its count is mixed in from other states, and its weight in the filled states and at the Fermi level depends much on the projection.", "These states are calculated without spin–orbit coupling, which would split Ir 5d and Se 4p."], "structure": {"cell": {"a": 6.965, "b": 4.135, "c": 7.394, "beta": 106.73}, "sites": [["La", "2m", 0.26, 0, 0.7873], ["La", "2n", 0.2703, 0.5, 0.2133], ["Ir", "1a", 0, 0, 0], ["N", "1e", 0.5, 0.5, 0], ["Se", "1f", 0, 0.5, 0.5], ["Se", "1g", 0.5, 0, 0.5]], "relaxed_in": "r²SCAN+rVV10", "starting_structure": "a calculated one from the Alexandria database"}, "values": {"filled_shells": {"La 5d": {"electrons_per_atom": 1.8, "centre_eV": -2.94, "lower_mark_eV": -4.5, "upper_mark_eV": -0.3}, "La 4f": {"electrons_per_atom": 0.2, "centre_eV": -2.56, "lower_mark_eV": -3.7, "upper_mark_eV": -0.7}, "Ir 5d": {"electrons_per_atom": 8.0, "centre_eV": -2.92, "lower_mark_eV": -3.7, "upper_mark_eV": -2.3}, "N 2p": {"electrons_per_atom": 4.0, "centre_eV": -2.69, "lower_mark_eV": -3.4, "upper_mark_eV": -2.2}, "Se 4p": {"electrons_per_atom": 4.5, "centre_eV": -3.74, "lower_mark_eV": -4.7, "upper_mark_eV": -2.4}}, "states_at_the_fermi_level_per_eV_per_atom": 0.53, "mean_states_per_eV_per_atom_in_ranges_from_the_fermi_level": {"−1.5 to 0 eV": 0.17, "−0.3 to 0 eV": 0.46, "0 to 0.3 eV": 0.45, "0 to 1.5 eV": 0.7}, "shares_at_the_fermi_level_percent": {"La 5d": 74, "La 4f": 7, "Ir 5d": 3, "Se 4p": 3, "N 2p": 2, "the rest": 11}, "states_at_the_fermi_level_per_eV_per_atom_of_its_element": {"La 5d": 0.78, "La 4f": 0.072, "Ir 5d": 0.14, "N 2p": 0.066, "Se 4p": 0.069}}, "ground_state": {"method": "r²SCAN+rVV10", "program": "our DFT code", "energy_above_hull_meV_per_atom": 72, "magnetic_order": "none"}, "notes_on_the_results": {"notes": ["Within 1.5 eV of the Fermi level the density of states, per eV and atom and averaged over about 0.1 eV, is highest (0.91) at the upper end of that range. Unaveraged, it is under 0.002, as in a gap or a very light band, from about −1.92 to −1.17 eV."]}, "run_times": {"this_property": ["Our DFT code, r²SCAN+rVV10 single point with density of states (8 atoms, 270 k-points, 1,600-point k-mesh for the density of states): 31 s on 16 vCPUs (AMD EPYC)."]}}